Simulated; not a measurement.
{"formula": "CsEuS2", "space_group": "P6_3/mmc", "property": "band gap", "method": {"name": "HSE06, without phonons or spin–orbit coupling", "program": "dft", "known_error": "We have no test on trivalent europium, whose empty 4f level may set the gap, and in our tests on three chalcogenides of divalent europium, whose gaps start from 4f levels, HSE06 was 1 to 1.5 eV narrower than the measured gap."}, "notes": ["The least direct gap is taken within one spin.", "HSE06 with spin–orbit coupling isn't set up here for magnets.", "Spin–orbit coupling, which is left out, splits a partly filled f shell, and may change this gap markedly.", "The remaining notes are on the crystal's structure and ground state.", "r²SCAN can make the volume of a compound of divalent Eu 5% too small. It also binds trivalent Eu too weakly, by about 0.6 eV for each Eu atom beyond its usual error, in our test against measurement."], "caution": "The crystal's structure or ground state is in some doubt; see the notes after the results.", "structure": {"cell": {"a": 4.201, "c": 15.834}, "sites": [["Cs", "2c", "1/3", "2/3", 0.25], ["Eu", "2a", 0, 0, 0], ["S", "4f", "1/3", "2/3", 0.5917]], "relaxed_in": "r²SCAN+rVV10", "starting_structure": "a calculated one from the Materials Project"}, "values": {"band_gap_eV": 1.09, "gap_type": "indirect", "valence_top_at": "Γ", "conduction_bottom_at": "K", "least_direct_gap_eV": 1.46, "least_direct_gap_at": "Γ", "band_gap_with_spin_orbit_eV": null}, "ground_state": {"method": "r²SCAN+rVV10", "program": "dft", "energy_above_hull_meV_per_atom": 28, "band_gap_eV": 0.0, "magnetic_order": "ferromagnetic", "kind_of_order_is_decided_in_this_method": false}, "notes_on_the_results": {"notes": ["Both edges belong to the majority spin.", "The structure was relaxed as a metal's, since r²SCAN+rVV10 leaves it no gap.", "The remaining notes are on the crystal's structure and ground state.", "Its Eu has a moment of about 6 μB, which marks it as trivalent, or nearly so. The real trivalent ion has no moment in its ground state, since its orbital moment, which is left out here, cancels its spin. r²SCAN+rVV10 also puts its one empty majority-spin 4f level at or just above the Fermi level, which closes any real gap or makes it far too narrow.", "The magnetic order is undecided, since the lowest states are too close to rank with confidence.", "r²SCAN puts europium's filled 4f states too high, which often closes a gap, and then makes its magnetic order unreliable. In that functional the crystal's electrons nearly fill whole bands, so the real one may well be a semiconductor.", "r²SCAN+rVV10 can choose the wrong magnetic order in a metal."]}, "run_times": {"this_property": ["HSE06 single point with band energies (8 atoms, 98 k-points, bands at 4 k-points, spin-polarised): 47 s on 16 vCPUs (AMD EPYC)."]}}